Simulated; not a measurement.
{"title": "AsH₃(g) + H* → AsH₂* + H₂(g), at a surface Ge atom on H-covered Ge(111)", "sort": "exchange with a surface group", "process": "epitaxy on Ge from the vapour, or its doping, pretreatment or contamination", "equation": "AsH₃(g) + H* → AsH₂* + H₂(g)", "surface": "H-covered Ge(111): unreconstructed. Each dangling bond bears H. The site is a surface Ge atom. In the equation, * marks a group on the surface.", "molecules": ["arsine"], "series": [{"series": "exchange with a surface group, as the reaction changes (crystal: Ge; face: (111); cover of the other sites: H; at a surface Ge atom)", "what_changes": "the reaction", "here": "AsH₃(g) + H* → AsH₂* + H₂(g)"}, {"series": "exchange with a surface group, as the crystal changes (reaction: AsH₃(g) + H* → AsH₂* + H₂(g); face: (111); cover of the other sites: H)", "what_changes": "the crystal", "here": "Ge, at a surface Ge atom"}, {"series": "exchange with a surface group, as the face changes (reaction: AsH₃(g) + H* → AsH₂* + H₂(g); crystal: Ge; cover of the other sites: H; at a surface Ge atom)", "what_changes": "the face", "here": "(111)"}], "method": {"slab": "The slab has 8 atomic layers, and was built at the bulk's r²SCAN+rVV10 lattice constants. Its lowest two layers are held, as is the underside's ending of H. The top's reconstruction and cover were chosen, and weren't tested against others. For this record DFT relaxed all but the 27 held atoms of the slab's 90 (Ge₇₂H₁₈), in a periodic cell of 12.00 by 12.00 Å at 120° (1.25 nm²) that is 30 Å high.", "dft": "Plane-wave PAW DFT in our DFT code, with a cutoff of 510 eV (around which the plane waves fade out), a 2×2 mesh of k-points shifted from Γ by 0.5 and 0.5 of a step, Gaussian smearing of 0.02 eV and a dipole correction. Each gas is one molecule in a box, at the same cutoff. Structures were converged on r²SCAN+rVV10's own forces, to 0.03 eV/Å unless a doubt says otherwise, by our optimiser, in which a learned potential only chooses the next point. Each energy is then a single point with a search for lower electronic states, magnetic ones included. The values in HSE06-D3(BJ), rev-vdW-DF2 and RPBE are such single points on r²SCAN+rVV10's structures, and not those methods' own minima or saddles. RPBE has no dispersion term, so can put a state that dispersion binds, as it does a large adsorbed molecule, far too high.", "search": "Paths were searched with the potential PET-MAD (PET-MAD-S 1.6, learned from r²SCAN without spin), with D3(BJ) added. From 1 choice of reacting atoms it relaxed 112 poses with the bonds half made, tried to climb from 19 of them to saddles, and drove the bonds from 26 other starts, and found 1 path. One of the lowest paths was then tried in DFT. Each saddle has a negative curvature in DFT, and was followed down on both sides. A lower path, or another reaction altogether, may exist. Any barrier between the gas and the path's start wasn't searched for in DFT.", "clusters": "A value “on a cluster” is the slab's in HSE06-D3(BJ), plus the named method's less HSE06-D3(BJ)'s on H13AsGe4, which is cut from each structure around the reacting atoms, with H on its 9 cut bonds. A gas is its own cluster. Those runs are our DFT code's, all-electron and scalar-relativistic, with the functionals in x2c-TZVPPall with added diffuse functions, and with no counterpoise correction. CCSD(T) is on restricted Hartree–Fock orbitals, with a frozen core and frozen natural orbitals, in x2c-TZVPPall, and MP2 adds the step to x2c-QZVPPall with diffuse functions, without extrapolating. Whatever the cluster leaves out, such as most of a molecule's binding by dispersion, stays the hybrid's. As a test of the cut, the change from r²SCAN+rVV10 to HSE06-D3(BJ) in the barrier differs by 0.00 eV between cluster and slab, or 0% of that value.", "zero_point_terms": "They are harmonic, from the vibrations of 9 atoms at and around the reacting bonds, with all the others held. Each is for r²SCAN+rVV10's own states, and needn't suit a method whose value is between others.", "warnings": "The optimiser's points go through the program's interface for dynamics, which can warn of a trajectory's energy whenever the search jumps to an unrelated structure. A real change of electronic state at a given structure shows against its single point, and is then listed as a doubt."}, "known_errors": ["This sort of step hasn't been checked against measurements. Where 17 of our saddles' energies from the gas were set against experiments, mostly for small molecules on silicon and metals, r²SCAN+rVV10 was off by 0.38 eV on average (70% of their mean size), and too low in 16. On the same structures the error was 0.30 eV (55%) in rev-vdW-DF2, 0.28 eV (51%) in RPBE.", "In 94 random steps of this kind, a second search with two to four times the tries found a path more than 0.1 eV lower, or one with no barrier, in 6, where barriers averaged 1.0 eV. Six slower ones hadn't ended, and neither search can find a mechanism that wasn't among its routes.", "On our structures, mostly of non-metals, VASP's single points repeated 133 of r²SCAN+rVV10's barriers to 0.008 eV on average (1% of their mean size), and 159 reaction energies to 0.012 eV (1%). A finer k-mesh moved such values by under 0.01 eV on average (under 1%), and by 0.17 eV at most.", "Energies are electronic ones, extrapolated to no smearing, with no zero-point, thermal or entropy terms and no spin–orbit coupling. They hold for this slab and coverage, and the slab's size wasn't varied for this case."], "reacting_bonds": {"site_and_mechanism": "the two bonds swap partners", "bonds_to_form": ["As91–Ge5", "H92–H89"], "bonds_to_break": ["As91–H92", "Ge5–H89"]}, "outcome": "One saddle was found on the path.", "values": [{"quantity": "barrier", "definition": "The energy of the saddle less that of the path's start.", "eV": {"r²SCAN+rVV10": 1.74, "CCSD(T) on a cluster": 2.07, "HSE06-D3(BJ)": 1.81, "rev-vdW-DF2": 1.53, "RPBE": 1.73, "ωB97M-V on a cluster": 2.15}, "agreement": "The slab's 3 methods with dispersion span 0.28 eV, or 16% of r²SCAN+rVV10's value.", "zero_point_term_to_add_eV": {"r²SCAN+rVV10": -0.06}}, {"quantity": "saddle's energy from the gas", "definition": "The energy of the saddle less that of the reactants apart. It's negative where the saddle lies below the gas's level.", "eV": {"r²SCAN+rVV10": 1.6, "CCSD(T) on a cluster": 1.85, "HSE06-D3(BJ)": 1.56, "rev-vdW-DF2": 1.4, "RPBE": 1.86, "ωB97M-V on a cluster": 1.94}, "agreement": "The slab's 3 methods with dispersion agree on the sign, and span 0.20 eV, or 13% of r²SCAN+rVV10's value. RPBE, without dispersion, has the same sign as r²SCAN+rVV10.", "zero_point_term_to_add_eV": {"r²SCAN+rVV10": -0.03}}, {"quantity": "reverse barrier", "definition": "The energy of the saddle less that of the path's end.", "eV": {"r²SCAN+rVV10": 2.16, "CCSD(T) on a cluster": 2.5, "HSE06-D3(BJ)": 2.26, "rev-vdW-DF2": 2.01, "RPBE": 2.13, "ωB97M-V on a cluster": 2.54}, "agreement": "The slab's 3 methods with dispersion span 0.25 eV, or 12% of r²SCAN+rVV10's value.", "zero_point_term_to_add_eV": {"r²SCAN+rVV10": 0.02}}, {"quantity": "largest rise", "definition": "Each method's own largest rise from one state to a later one, between the reactants and the products, among the states that it calculated. In r²SCAN+rVV10 it's from the path's start to the saddle.", "eV": {"r²SCAN+rVV10": 1.74, "CCSD(T) on a cluster": 2.07, "HSE06-D3(BJ)": 1.81, "rev-vdW-DF2": 1.53, "RPBE": 1.86, "ωB97M-V on a cluster": 2.15}, "agreement": "The slab's 3 methods with dispersion span 0.28 eV, or 16% of r²SCAN+rVV10's value.", "zero_point_term_to_add_eV": {"r²SCAN+rVV10": -0.06}}, {"quantity": "adsorption energy", "definition": "The energy of the path's start less that of the reactants apart. It's negative where the gas binds, before it reacts. Only places near the reacting sites were searched.", "eV": {"r²SCAN+rVV10": -0.14, "CCSD(T) on a cluster": -0.22, "HSE06-D3(BJ)": -0.24, "rev-vdW-DF2": -0.13, "RPBE": 0.12, "ωB97M-V on a cluster": -0.21}, "agreement": "The slab's 3 methods with dispersion agree on the sign, and span 0.11 eV, or 79% of r²SCAN+rVV10's value. RPBE, without dispersion, has the opposite sign to r²SCAN+rVV10.", "zero_point_term_to_add_eV": {"r²SCAN+rVV10": 0.03}}, {"quantity": "reaction energy", "definition": "The energy of the products apart less that of the reactants apart. It's negative where the step releases energy. The surface after was relaxed from this path's end, and may not be in its lowest form.", "eV": {"r²SCAN+rVV10": -0.54, "CCSD(T) on a cluster": -0.6, "HSE06-D3(BJ)": -0.65, "rev-vdW-DF2": -0.57, "RPBE": -0.28, "ωB97M-V on a cluster": -0.55}, "agreement": "The slab's 3 methods with dispersion agree on the sign, and span 0.11 eV, or 20% of r²SCAN+rVV10's value. RPBE, without dispersion, has the same sign as r²SCAN+rVV10.", "zero_point_term_to_add_eV": {"r²SCAN+rVV10": -0.09}}, {"quantity": "reaction energy before anything leaves", "definition": "The energy of the path's end less that of the reactants apart.", "eV": {"r²SCAN+rVV10": -0.56, "CCSD(T) on a cluster": -0.65, "HSE06-D3(BJ)": -0.7, "rev-vdW-DF2": -0.61, "RPBE": -0.28, "ωB97M-V on a cluster": -0.6}, "agreement": "The slab's 3 methods with dispersion agree on the sign, and span 0.14 eV, or 25% of r²SCAN+rVV10's value. RPBE, without dispersion, has the same sign as r²SCAN+rVV10.", "zero_point_term_to_add_eV": {"r²SCAN+rVV10": -0.06}}, {"quantity": "desorption energy of what leaves", "definition": "The energy of the products apart less that of the path's end. It includes the surface's relaxation afterwards, and no barrier to it was searched for.", "eV": {"r²SCAN+rVV10": 0.02, "CCSD(T) on a cluster": 0.04, "HSE06-D3(BJ)": 0.05, "rev-vdW-DF2": 0.04, "RPBE": 0.0, "ωB97M-V on a cluster": 0.04}, "agreement": "The slab's 3 methods with dispersion agree on the sign, and span 0.03 eV.", "zero_point_term_to_add_eV": {"r²SCAN+rVV10": -0.03}}], "rate_constants": {"about": "log₁₀ of rates in s⁻¹ over one saddle at one site, by harmonic transition-state theory. Each takes its method's energies, and r²SCAN+rVV10's quantum vibrations of the atoms that the zero-point terms cover, with those under 50 cm⁻¹ raised to that. The spread is that of the methods with dispersion. It isn't the whole error, since tunnelling, other paths, anharmonic motion and the other atoms' entropy are left out. None is given where a barrier is too low for the theory, or from a molecule that the method binds by under 3kT. They haven't been checked against measurements, and aren't rates of growth or etching.", "tables": [{"of": "From the gas over the saddle. It's for a free site and an ideal gas at 1 Torr, and holds while adsorbed molecules mostly desorb again. None is given where they would mostly fill the site.", "rates": [{"celsius": 300, "log10_per_second": {"r²SCAN+rVV10": -11.1, "CCSD(T) on a cluster": -13.3, "HSE06-D3(BJ)": -10.8, "rev-vdW-DF2": -9.4, "RPBE": -13.4, "ωB97M-V on a cluster": -14.1}, "spread_in_decades": 4.7}, {"celsius": 400, "log10_per_second": {"r²SCAN+rVV10": -9.0, "CCSD(T) on a cluster": -10.9, "HSE06-D3(BJ)": -8.7, "rev-vdW-DF2": -7.5, "RPBE": -10.9, "ωB97M-V on a cluster": -11.5}, "spread_in_decades": 4.0}, {"celsius": 500, "log10_per_second": {"r²SCAN+rVV10": -7.4, "CCSD(T) on a cluster": -9.0, "HSE06-D3(BJ)": -7.1, "rev-vdW-DF2": -6.1, "RPBE": -9.1, "ωB97M-V on a cluster": -9.6}, "spread_in_decades": 3.5}]}, {"of": "From the path's start over the saddle. The molecule can desorb instead, so this doesn't rank gases by how readily they react.", "rates": [{"celsius": 300, "log10_per_second": {"r²SCAN+rVV10": null, "CCSD(T) on a cluster": -5.6, "HSE06-D3(BJ)": -3.3, "rev-vdW-DF2": null, "RPBE": null, "ωB97M-V on a cluster": -6.3}}, {"celsius": 400, "log10_per_second": {"r²SCAN+rVV10": null, "CCSD(T) on a cluster": -3.0, "HSE06-D3(BJ)": -1.0, "rev-vdW-DF2": null, "RPBE": null, "ωB97M-V on a cluster": -3.6}}, {"celsius": 500, "log10_per_second": {"r²SCAN+rVV10": null, "CCSD(T) on a cluster": null, "HSE06-D3(BJ)": 0.7, "rev-vdW-DF2": null, "RPBE": null, "ωB97M-V on a cluster": null}}]}]}, "states": {"about": "All of these are r²SCAN+rVV10's, unless a key names another method. An atom's number is its place in the cell, and a bonded neighbour is any atom within about 1.3 times the sum of the covalent radii, which at a saddle can be a mere contact. Energies count from the surface before the step, with any arriving gas far away. An imaginary wavenumber is from DFT's curvature along a direction that the optimiser's model gave, so its size is a lower limit. Stiff vibrations are the harmonic ones above 1300 cm⁻¹, of the atoms around the reacting bonds alone. Bader's charges are left out where their basins were doubtful, and on a slab with covalent bonds between like atoms, where their signs can mislead. Löwdin's are on another scale, and are too positive by the electrons that their orbitals miss, as their mean shows. A slab's gap and edges are those of the whole thin slab at its k-points, surface states and underside included, so they aren't the material's own. Those points omit Γ, so they can overstate even the slab's gap, and serve only to compare states. Where a molecule has no bound empty level, its LUMO is a state of its box. The dipole is the whole cell's, and is positive where its positive end is on top.", "in_order": [{"state": "the surface before the step", "is": "a minimum", "lengths_Å": {"Ge5–H89": 1.54}, "stiff_vibrations_per_cm": [2036], "bonded_neighbours_Å": {"Ge5": "H89 1.54, Ge14 2.44, Ge18 2.44, Ge17 2.44", "H89": "Ge5 1.54"}, "loewdin_charges_e": {"Ge5": 0.1, "H89": -0.02, "mean of all atoms": 0.03}, "gap_eV": {"r²SCAN+rVV10": 1.32, "HSE06-D3(BJ)": 1.65}, "band_edges_from_the_vacuum_eV": {"r²SCAN+rVV10": {"highest_filled": -4.62, "lowest_empty": -3.3}, "HSE06-D3(BJ)": {"highest_filled": -4.78, "lowest_empty": -3.13}}, "dipole_e_Å": 0.01}, {"state": "the arriving gas", "is": "a molecule of AsH₃", "lengths_Å": {"As91–H92": 1.52}, "stiff_vibrations_per_cm": [2189, 2204, 2204], "bonded_neighbours_Å": {"As91": "H94 1.52, H93 1.52, H92 1.52", "H92": "As91 1.52"}, "loewdin_charges_e": {"As91": 0.09, "H92": 0.03, "mean of all atoms": 0.04}, "homo_lumo_gap_eV": {"r²SCAN+rVV10": 6.79, "HSE06-D3(BJ)": 6.85}}, {"state": "the path's start", "is": "a minimum", "energy_eV": -0.14, "lengths_Å": {"As91–Ge5": 5.06, "H92–H89": 2.57, "As91–H92": 1.52, "Ge5–H89": 1.54}, "stiff_vibrations_per_cm": [2034, 2178, 2190, 2196], "bonded_neighbours_Å": {"Ge5": "H89 1.54, Ge18 2.44, Ge14 2.44, Ge17 2.44", "H89": "Ge5 1.54", "As91": "H92 1.52, H93 1.52, H94 1.52", "H92": "As91 1.52"}, "loewdin_charges_e": {"Ge5": 0.09, "H89": -0.03, "As91": 0.08, "H92": 0.01, "mean of all atoms": 0.03}, "gap_eV": {"r²SCAN+rVV10": 1.32, "HSE06-D3(BJ)": 1.65}, "dipole_e_Å": 0.03}, {"state": "the saddle", "is": "a saddle", "energy_eV": 1.6, "lengths_Å": {"As91–Ge5": 3.05, "H92–H89": 0.9, "As91–H92": 1.89, "Ge5–H89": 1.94}, "angles_deg": {"H92–As91–Ge5": 60, "H89–Ge5–As91": 51, "As91–H92–H89": 111, "Ge5–H89–H92": 137}, "imaginary_wavenumber_per_cm": 712, "stiff_vibrations_per_cm": [2025, 2151, 2190], "bonded_neighbours_Å": {"Ge5": "H89 1.94, Ge18 2.44, Ge14 2.44, Ge17 2.46", "H89": "H92 0.90, Ge5 1.94", "As91": "H93 1.52, H94 1.55, H92 1.89", "H92": "H89 0.90, As91 1.89"}, "loewdin_charges_e": {"Ge5": 0.09, "H89": -0.02, "As91": 0.01, "H92": 0.07, "mean of all atoms": 0.03}, "gap_eV": {"r²SCAN+rVV10": 1.07, "HSE06-D3(BJ)": 1.43}, "dipole_e_Å": -0.08}, {"state": "the path's end", "is": "a minimum", "energy_eV": -0.56, "lengths_Å": {"As91–Ge5": 2.45, "H92–H89": 0.74, "As91–H92": 3.95, "Ge5–H89": 5.23}, "stiff_vibrations_per_cm": [2157, 2168, 4409], "bonded_neighbours_Å": {"Ge5": "Ge18 2.44, Ge14 2.44, Ge17 2.44, As91 2.45", "H89": "H92 0.74", "As91": "H93 1.52, H94 1.52, Ge5 2.45", "H92": "H89 0.74"}, "loewdin_charges_e": {"Ge5": 0.08, "H89": 0.03, "As91": 0.03, "H92": 0.05, "mean of all atoms": 0.03}, "gap_eV": {"r²SCAN+rVV10": 1.32, "HSE06-D3(BJ)": 1.65}, "dipole_e_Å": 0.0}, {"state": "the surface after the step", "is": "a minimum", "lengths_Å": {"As91–Ge5": 2.45}, "stiff_vibrations_per_cm": [2157, 2169], "bonded_neighbours_Å": {"Ge5": "Ge18 2.44, Ge14 2.44, Ge17 2.44, As91 2.45", "As91": "H94 1.52, H93 1.52, Ge5 2.45"}, "loewdin_charges_e": {"Ge5": 0.08, "As91": 0.03, "mean of all atoms": 0.03}, "gap_eV": {"r²SCAN+rVV10": 1.32, "HSE06-D3(BJ)": 1.65}, "band_edges_from_the_vacuum_eV": {"r²SCAN+rVV10": {"highest_filled": -4.64, "lowest_empty": -3.32}, "HSE06-D3(BJ)": {"highest_filled": -4.8, "lowest_empty": -3.15}}, "dipole_e_Å": 0.0}, {"state": "the leaving gas", "is": "a molecule of H₂", "lengths_Å": {"H92–H89": 0.74}, "stiff_vibrations_per_cm": [4429], "bonded_neighbours_Å": {"H89": "H92 0.74", "H92": "H89 0.74"}, "loewdin_charges_e": {"H89": 0.04, "H92": 0.04, "mean of all atoms": 0.04}, "homo_lumo_gap_eV": {"r²SCAN+rVV10": 10.91, "HSE06-D3(BJ)": 11.49}}]}, "structures": {"about": "Positions in Å of the reacting groups and the atoms that hold them, with the vacuum along +z. The slab is periodic in its plane, so two bonded atoms may be printed a cell apart. The minima and saddles are r²SCAN+rVV10's.", "the path's start": "Ge5 2.01 5.77 18.10; Ge14 2.01 3.46 17.32; Ge17 0.01 6.92 17.31; Ge18 4.01 6.93 17.32; H89 2.00 5.77 19.64; As91 5.02 4.02 21.77; H92 3.93 4.68 20.94; H93 3.99 3.36 22.67; H94 5.11 5.23 22.68", "the saddle": "Ge5 2.03 5.76 18.13; Ge14 2.00 3.46 17.31; Ge17 0.02 6.92 17.31; Ge18 4.02 6.93 17.33; H89 1.59 6.40 19.90; As91 3.17 4.92 20.84; H92 1.91 6.32 20.73; H93 1.88 4.14 20.82; H94 3.82 3.93 21.83", "the path's end": "Ge5 2.01 5.77 18.11; Ge14 2.01 3.46 17.32; Ge17 0.01 6.92 17.31; Ge18 4.01 6.92 17.31; H89 -1.50 7.44 21.61; As91 2.01 5.92 20.56; H92 -1.19 7.47 22.28; H93 0.86 4.93 20.66; H94 3.03 4.80 20.67"}, "run_times": ["relaxations with the learned potential PET-MAD and D3(BJ) (90 atoms): 14 s on 8 vCPUs (Intel Xeon).", "search for the step's paths with the learned potential PET-MAD and D3(BJ) (94 atoms): 5,660 s on 16 vCPUs (AMD EPYC).", "r²SCAN+rVV10 relaxation in our DFT code, with the learned potential PET-MAD choosing the steps, 4 runs (90 to 94 atoms): 57 to 146 s each on 16 vCPUs (AMD EPYC).", "r²SCAN+rVV10 single point in our DFT code, with a search for lower electronic states, 7 runs (90 to 94 atoms): 118 to 202 s each on 16 vCPUs (AMD EPYC).", "r²SCAN+rVV10 relaxation of a molecule in our DFT code, with the learned potential PET-MAD choosing the steps, 2 runs (2 to 4 atoms): 12 to 14 s each on 8 vCPUs (AMD EPYC).", "r²SCAN+rVV10 single point of a molecule in our DFT code, with a search for lower electronic states, 2 runs (2 to 4 atoms): 13 to 15 s each on 8 vCPUs (AMD EPYC).", "r²SCAN+rVV10 search for saddles and their ends in our DFT code, with the learned potential PET-MAD choosing the steps (94 atoms): 911 s on 16 vCPUs (AMD EPYC).", "rev-vdW-DF2 single point of a molecule in our DFT code, with a search for lower electronic states, 2 runs (2 to 4 atoms): 11 s each on 8 vCPUs (AMD EPYC).", "RPBE single point of a molecule in our DFT code, with a search for lower electronic states, 2 runs (2 to 4 atoms): 7 s each on 8 vCPUs (AMD EPYC).", "HSE06-D3(BJ) single point of a molecule in our DFT code, with a search for lower electronic states, 2 runs (2 to 4 atoms): 11 to 12 s each on 8 vCPUs (AMD EPYC).", "rev-vdW-DF2 single point in our DFT code, with a search for lower electronic states (90 atoms): 99 s on 16 vCPUs (AMD EPYC).", "RPBE single point in our DFT code, with a search for lower electronic states (90 atoms): 69 s on 16 vCPUs (AMD EPYC).", "HSE06-D3(BJ) single point in our DFT code, with a search for lower electronic states (90 atoms): 29 s on one H200.", "rev-vdW-DF2 single points on 4 structures in our DFT code, with a search for lower electronic states (94 atoms): 481 s on 16 vCPUs (AMD EPYC).", "RPBE single points on 4 structures in our DFT code, with a search for lower electronic states (94 atoms): 364 s on 16 vCPUs (AMD EPYC).", "HSE06-D3(BJ) single points on 4 structures in our DFT code, with a search for lower electronic states (94 atoms): 114 s on one H200.", "r²SCAN+rVV10 force constants by finite differences in our DFT code, 5 runs (90 to 94 atoms): 369 to 1,114 s each on 16 vCPUs (AMD EPYC).", "r²SCAN+rVV10 force constants by finite differences in our DFT code, 2 runs (2 to 4 atoms): 24 to 38 s each on 8 vCPUs (AMD EPYC).", "single points of a molecule or a capped cluster in HSE06-D3(BJ), ωB97M-V, r²SCAN+rVV10, in a triple-zeta basis, in our DFT code, 7 runs (2 to 18 atoms): 3 to 13 s each on 8 vCPUs (AMD EPYC).", "CCSD(T) of a molecule or a capped cluster in a triple-zeta basis, with MP2 in a quadruple-zeta one, in our DFT code, 5 runs (14 to 18 atoms): 30 to 74 s each on 16 vCPUs (AMD EPYC).", "CCSD(T) of a molecule or a capped cluster in a triple-zeta basis, with MP2 in a quadruple-zeta one, in our DFT code, 2 runs (2 to 4 atoms): 4 to 5 s each on 8 vCPUs (AMD EPYC)."]}